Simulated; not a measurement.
{"formula": "Li8PuO6", "space_group": "R-3", "property": "magnetic ground state among collinear orders", "method": {"name": "r²SCAN+U (U = 1 eV on Pu)", "program": "dft", "known_error": "Our tests don't give its error for the magnetic order of a compound of Np or Pu, and it can choose the wrong order, or give one to a crystal that really has none."}, "notes": ["The moments are spins alone, and a site's is that within a sphere whose radius is about 0.4 of its atom's shortest bond.", "The values with spin–orbit coupling rest on a further run, with no atom moved and the spins started along c. All the others leave it out. A small change in an actinide's spin doesn't show that the coupling matters little.", "The moments on plutonium are the spins alone, without the orbital moment, which opposes the spin and is usually as large or larger. The real moments on plutonium, and their order, may be quite different, or they may vanish."], "caution": "Some of these results are doubtful; see the notes after them.", "values": {"magnetic_order": "ferromagnetic", "kind_of_order_is_decided_in_this_method": true, "net_moment_μB_per_formula_unit": 4.0, "magnetisation_T": 0.32, "site_moments_μB": {"Pu": 3.57}, "with_spin_orbit": {"sizes_of_spin_moments_μB": {"Pu": 3.4}, "net_spin_moment_μB_per_formula_unit": 3.84}, "without_it_on_the_same_k_points": {"sizes_of_spin_moments_μB": {"Pu": 3.57}, "net_spin_moment_μB_per_formula_unit": 4.0}, "list_of_orders": [{"order": "parallel spins", "energy_meV_per_magnetic_atom": 0}, {"order": "spins opposed in none of the Pu–Pu pairs at 5.56 Å and all at 6.25 Å", "energy_meV_per_magnetic_atom": 0.3}, {"order": "spins opposed in 2/3 of the Pu–Pu pairs at 5.56 Å and 1/3 at 6.25 Å", "energy_meV_per_magnetic_atom": 0.3}, {"order": "spins opposed in 2/3 of the Pu–Pu pairs at 5.56 Å and 2/3 at 6.25 Å", "energy_meV_per_magnetic_atom": 0.3}]}, "structure": {"cell": {"a": 5.564, "c": 16.074}, "sites": [["Li", "6c", 0, 0, 0.3575], ["Li", "18f", 0.0232, 0.3769, 0.876], ["Pu", "3a", 0, 0, 0], ["O", "18f", 0.0075, 0.358, 0.7525]], "relaxed_in": "r²SCAN+U (U = 1 eV on Pu)", "starting_structure": "a calculated one from the Open Quantum Materials Database"}, "ground_state": {"method": "r²SCAN+U", "program": "dft", "energy_above_hull_meV_per_atom": 18}, "notes_on_the_results": {"notes": ["By their coarse meshes of k-points, the list's energies can be several meV off.", "The lowest orders that were compared lie within 1 meV per magnetic atom of each other, so in this method the crystal would order only below about 10 K, if at all, unless other pairs of spins couple more strongly.", "This is the lowest state found from four collinear starts. The list's distances and energies, per Pu, are from rougher runs with fewer k-points, on the structure relaxed from parallel spins. With the full k-points, and relaxed only where that promised a gain, the best other state lies 0.6 meV per Pu higher.", "The electrons with a U may settle in several states, and this is the lowest that a search found in this cell."]}}